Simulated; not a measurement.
{"formula": "Mo3Ge", "space_group": "Pm-3n", "property": "dilute substitutional solute", "of": {"solute": "As"}, "method": {"name": "r²SCAN supercell, relaxed in a fixed cell and corrected for its strain", "program": "dft", "known_error": "In pure non-magnetic metals, plain r²SCAN missed 22 measured heats of solution by 0.13 eV on average and up to 0.5, 32 changes of volume by 0.6 Å³ and up to 3.8, with transition metals' the worst, and 18 bindings with a vacancy by 0.07 eV and up to 0.2, and all three heats at saturation were 0.3 to 0.7 eV too high; no compound was checked."}, "notes": ["One atom of As took the place of one of Ge or Mo in a supercell of 64 atoms that repeats every 9.9 Å, and the atoms were relaxed in the fixed cell. Each of two unlike sites was calculated."], "values": {"replaces": "Ge", "heat_of_solution_from_its_element_eV": -0.14, "chemical_potential_of_the_replaced_atom_for_that_heat_from_its_element_eV": -0.62, "heat_of_solution_at_saturation_eV": 0.57, "change_of_volume_Å3_per_solute_atom": -0.1, "strongest_binding_with_a_neighbouring_vacancy_that_is_not_rare_at_that_chemical_potential_eV": 0.3, "that_vacancy_is_of": "Mo"}, "structure": {"cell": {"a": 4.934}, "sites": [["Mo", "6c", 0.25, 0, 0.5], ["Ge", "2a", 0, 0, 0]], "relaxed_in": "r²SCAN", "starting_structure": "a calculated one from the Materials Project"}, "ground_state": {"method": "r²SCAN", "program": "dft", "energy_above_hull_meV_per_atom": 0, "magnetic_order": "none"}, "notes_on_the_results": {"notes": ["Its heat of solution on Ge is −0.14 eV, counted from black As (space group Cmce, not its usual form), so dissolving it gives off heat. That is for the growth of the host that favours the solute most, with a chemical potential, counted from the element at 0 K, of −0.62 eV for Ge, in equilibrium with elemental Mo. The heat would be 1.84 eV on Mo, in the growth that favours each. So those differences needn't be site preferences. The As prefers the site of Ge to that of Mo by 2.15 eV where the host is grown poorest in Ge, and the site of Ge to that of Mo by 1.50 eV where it is poorest in Mo. At saturation the heat on Ge is 0.57 eV, with chemical potentials, counted from the elements at 0 K, of −0.71 eV for As and −0.62 eV for Ge, in equilibrium with elemental Mo and solid Mo₅As₄ from the Materials Project. The higher the heat at saturation, the less dissolves.", "With the As on Ge, relaxing moves the nearest atoms: 12 Mo by under 0.01 Å. The As stays on the site, and as nearest neighbours has 12 Mo at 2.76 Å. By the cell's stress and the host's bulk modulus, each atom of As would hardly change the crystal's volume, by −0.1 Å³. This state has no moments, and no run started with one on the solute.", "On Mo the As would change the volume by +3.1 Å³, and has 6 Mo at 2.44 to 2.88 Å and 4 Ge at 2.58 to 3.07 Å.", "Its binding energy with a vacancy of Mo at 2.76 Å is 0.30 eV, so they attract. There the As, which is on Ge, moves 0.14 Å towards the empty site. With other neighbours it is 0.07 eV for Ge at 4.27 Å. Each is counted from the solute and the vacancy in cells of their own, with every cell corrected for its strain. A lone vacancy takes 1.90 eV on Mo and 2.34 eV on Ge, in the growth for which the heat of solution is given. A kind that takes over 0.3 eV more than the cheapest is rare, and its binding doesn't count.", "No site between the atoms was calculated. Each cell was relaxed again after the As, or a lone vacancy's neighbour, had been pushed 0.3 Å off its place, so that no symmetry could hold it. That lowered the cell's energy by 0.10 eV for the lone As on Mo, and the results above are for that form. A lower form may still have been missed. Zero-point motion and the entropy of vibrations are left out."]}, "run_times": {"this_property": ["Choice of a supercell: 2 s on 16 vCPUs (AMD EPYC).", "r²SCAN single point, 3 runs (8 atoms, 2,048 k-points): 11 to 15 s each on 4 vCPUs, summing to 41 s.", "r²SCAN single point, 14 runs: from 22 s (63 atoms, 3×3×3 k-mesh, spin-polarised) to 7.3 min (64 atoms, 256 k-points) on 16 vCPUs (AMD EPYC), summing to 30 min.", "r²SCAN relaxation in a fixed cell, 19 runs (3×3×3 k-mesh): from 14 s (64 atoms, 2 steps) to 2.3 min (64 atoms, 5 steps) on 16 vCPUs (AMD EPYC), summing to 20 min.", "Together these used 14 vCPU-hours.", "Its runs, timed or not, include those on the perfect crystal, but not any shared ones behind its elements' energies and its competing phases."]}}